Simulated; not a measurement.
{"formula": "Ti4MnAl3", "space_group": "P4/mmm", "property": "electric field gradients and quadrupole couplings", "method": {"name": "r²SCAN", "program": "dft", "known_error": "In our tests on 74 crystals, none a known magnet or with a U, 83 quadrupole couplings lay typically 10% from the measured ones, but small ones can be far off, and in four salts with nearly degenerate d orbitals Fe's Mössbauer splittings were mostly 1.6 to 3 times too large."}, "notes": ["The gradients are for atoms at rest. Vzz is the tensor's principal value of largest size. A coupling is the size of eQVzz/h, for the isotope's tabulated quadrupole moment Q (Stone, IAEA, INDC(NDS)-0833, 2021). A site's number counts its element's sites in the structure's order.", "The gradients are those of the magnetic state, whose order, uneven filling of the orbitals or slight distortion can give a site a gradient or an asymmetry that the structure's symmetry forbids. Where it makes a site's atoms differ, the largest is given. An NQR line leaves out the hyperfine field of that order, which would split it."], "caution": "Some of these results are doubtful; see the notes after them.", "values": {"sites": {"Ti1": {"Vzz_1e21_V_per_m2": 1.16, "asymmetry": 0.0, "isotope": "49Ti", "quadrupole_coupling_size_MHz": 6.94, "highest_NQR_line_MHz": 1.49}, "Ti2": {"Vzz_1e21_V_per_m2": 2.9, "asymmetry": 0.0, "isotope": "49Ti", "quadrupole_coupling_size_MHz": 17.3, "highest_NQR_line_MHz": 3.71}, "Mn": {"Vzz_1e21_V_per_m2": 4.65, "asymmetry": 0.0, "isotope": "55Mn", "quadrupole_coupling_size_MHz": 37.1, "highest_NQR_line_MHz": 11.1}, "Al1": {"Vzz_1e21_V_per_m2": -1.59, "asymmetry": 0.0, "Vzz_axis": "along c", "isotope": "27Al", "quadrupole_coupling_size_MHz": 5.64, "highest_NQR_line_MHz": 1.69}, "Al2": {"Vzz_1e21_V_per_m2": -0.76, "asymmetry": 0.0, "Vzz_axis": "along c", "isotope": "27Al", "quadrupole_coupling_size_MHz": 2.68, "highest_NQR_line_MHz": 0.804}}}, "structure": {"cell": {"a": 2.977, "c": 13.879}, "sites": [["Ti", "2g", 0, 0, 0.1006], ["Ti", "2g", 0, 0, 0.3639], ["Mn", "1c", 0.5, 0.5, 0], ["Al", "1d", 0.5, 0.5, 0.5], ["Al", "2h", 0.5, 0.5, 0.2328]], "relaxed_in": "r²SCAN", "starting_structure": "a calculated one from the Alexandria database"}, "ground_state": {"method": "r²SCAN", "program": "dft", "energy_above_hull_meV_per_atom": 72, "magnetic_order": "ferrimagnetic", "kind_of_order_is_decided_in_this_method": false}, "notes_on_the_results": {"notes": ["By Löwdin's projections, Al1's p orbital along the axis of Vzz holds 0.92 electrons, and the two across it 0.79 each on average; Al2's p orbital along the axis of Vzz holds 0.93 electrons, and the two across it 0.83 each on average. These counts move charge from anions to cations, so they compare only between sites with like neighbours, and to about 0.03 electron. In our tests an imbalance of under 0.2 electron followed the gradient poorly.", "At Ti1, Ti2 and Mn, a coarser mesh of k-points may change the gradient by up to a quarter, or by 0.04 × 10²¹ V/m² where it is small.", "The remaining notes are on the crystal's structure and ground state.", "The magnetic order is undecided, since the lowest states are too close to rank with confidence. DFT often gives a metal weak moments that the real one lacks, so this one's may not be real."]}, "run_times": {"this_property": ["r²SCAN single point with electric field gradients, 2 runs (8 atoms, spin-polarised): 31 s (1,452 k-points) and 70 s (3,136 k-points) on 16 vCPUs (AMD EPYC).", "r²SCAN single point (8 atoms, 784 k-points, spin-polarised): 1.7 min on 4 vCPUs (AMD EPYC).", "Together these used 34 vCPU-minutes."]}}